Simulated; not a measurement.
{"formula": "SmMn(SeO3)2Cl", "space_group": "P-1", "property": "electronic permittivity and Born charges", "method": {"name": "HSE06 perturbation theory, with the ions held, on the structure from r²SCAN+U (U = 1.7 eV on Mn), in its magnetic order", "program": "our DFT code", "known_error": "In our tests of HSE06 on 15 magnetic insulators, beside four in which it gave no value or didn't finish, the electronic permittivity was typically 6% from the measured one, and no crystal's mean error was much over 10%, except in two compounds of Eu, whose values were 20 and 51% too high, but no tested crystal had 4f in the core."}, "notes": ["The indices and the reflectance, at normal incidence, hold well below the gap and above the vibrations, and the polarisability is by Clausius and Mossotti's relation. A single permittivity is a mean over directions, and the single index and the reflectance follow from the mean electronic permittivity. The principal indices are listed lowest first, and the birefringence is their spread.", "Tensors have x along a and y in the plane of a and b, and a Born tensor is that of the atom at its site's listed position, with a row for each direction of the field. An element's sites are numbered in the structure's order.", "The structure's stability wasn't tested in HSE06.", "The remaining notes are on the crystal's structure and ground state.", "Sm is calculated as trivalent, with its 4f electrons held in the core, so their moment and levels are left out. Its PAW file is pslibrary's, regenerated with an added f projector that was set by agreement with VASP.", "Sm's empty 4f level may really lie below the conduction band, and narrow the gap.", "In our tests on oxides of divalent Mn or Ni, the gap in r²SCAN with a U was mostly too narrow, by up to 1.8 eV.", "r²SCAN+U can choose the wrong magnetic order, or give one to a crystal that really has none."], "caution": "Some of these results are doubtful; see the notes after them.", "values": {"electronic_permittivity": 3.29, "refractive_index": 1.81, "principal_refractive_indices": [1.8, 1.813, 1.829], "birefringence": 0.03, "reflectance_below_the_gap": 0.084, "electronic_polarisability_Å3_per_formula_unit": 18.0, "electronic_permittivity_tensor": [[3.31, 0, 0.03], [0, 3.25, -0.03], [0.03, -0.03, 3.31]], "born_charges_e": [{"site": "Sm", "mean": 3.99, "tensor": [[3.99, -0.03, -0.18], [0.01, 3.91, -0.03], [-0.27, -0.1, 4.07]]}, {"site": "Mn", "mean": 2.51, "tensor": [[2.69, -0.01, 0.32], [-0.01, 2.31, -0.08], [0.14, 0.2, 2.52]]}, {"site": "Se1", "mean": 2.57, "tensor": [[2.1, 0.09, 0.28], [0.13, 3.36, 0.03], [0.31, -0.03, 2.27]]}, {"site": "Se2", "mean": 2.72, "tensor": [[3.17, -0.1, -0.12], [0.04, 1.91, -0.29], [0.04, -0.38, 3.07]]}, {"site": "Cl", "mean": -1.25, "tensor": [[-1.26, 0, 0.08], [0.12, -1.17, -0.1], [0.07, -0.1, -1.32]]}, {"site": "O1", "mean": -1.7, "tensor": [[-1.31, 0.57, -0.06], [1.01, -2.09, -0.28], [-0.23, 0.18, -1.7]]}, {"site": "O2", "mean": -1.88, "tensor": [[-2.55, 0.55, -0.43], [-0.11, -1.67, 0.39], [-0.49, 0.78, -1.42]]}, {"site": "O3", "mean": -1.75, "tensor": [[-1.44, -0.54, -0.02], [-1.04, -2.34, 0.15], [-0.32, -0.33, -1.47]]}, {"site": "O4", "mean": -1.72, "tensor": [[-1.41, -0.12, 0.1], [-0.25, -1.16, 0.11], [0.11, -0.77, -2.58]]}, {"site": "O5", "mean": -1.64, "tensor": [[-1.16, 0.18, -0.53], [0.12, -1.62, -0.07], [0.11, 0, -2.12]]}, {"site": "O6", "mean": -1.87, "tensor": [[-2.84, -0.59, 0.55], [0, -1.44, 0.18], [0.53, 0.54, -1.32]]}]}, "structure": {"cell": {"a": 7.019, "b": 7.245, "c": 8.055, "alpha": 86.63, "beta": 71.8, "gamma": 64.28}, "sites": [["Sm", "2i", 0.1812, 0.1693, 0.4682], ["Mn", "2i", 0.1962, 0.0962, 0.9793], ["Se", "2i", 0.1796, 0.5249, 0.1827], ["Se", "2i", 0.2967, 0.7389, 0.6825], ["Cl", "2i", 0.4355, 0.851, 0.169], ["O", "2i", 0.0825, 0.2762, 0.7772], ["O", "2i", 0.0916, 0.8938, 0.5997], ["O", "2i", 0.125, 0.3156, 0.1863], ["O", "2i", 0.1727, 0.8292, 0.8987], ["O", "2i", 0.1834, 0.5234, 0.3933], ["O", "2i", 0.4469, 0.8773, 0.6136]], "relaxed_in": "r²SCAN+U (U = 1.7 eV on Mn)", "starting_structure": "a measured one from the Crystallography Open Database"}, "ground_state": {"method": "r²SCAN+U", "program": "our DFT code", "energy_above_hull_meV_per_atom": 0, "magnetic_order_without_4f_moments": "ferromagnetic", "kind_of_order_is_decided_in_this_method": false}, "notes_on_the_results": {"notes": ["The field's k-mesh was a little too coarse. So HSE06's response is corrected by half of the change that PBEsol+U shows from that mesh to a converged one, since HSE06's electronic permittivity changed by about that share in our tests. Uncorrected, the mean electronic permittivity is 3.26.", "The remaining notes are on the crystal's structure and ground state.", "The magnetic order is undecided, since the lowest states are too close to rank with confidence.", "The gap depends on the order: in r²SCAN+U and on the same k-points, another state, with opposed spins and no net moment, has a gap that is 0.06 eV wider."]}, "run_times": {"this_property": ["Our DFT code, HSE06 single point (22 atoms, 8 k-points, spin-polarised): 3.9 min on 16 vCPUs (Intel Xeon).", "Our DFT code, HSE06 DFPT permittivity and Born charges with their ground state (22 atoms, 8 k-points, spin-polarised): 36 min on 16 vCPUs (Intel Xeon).", "Our DFT code, PBEsol+U single point, 2 runs (22 atoms, spin-polarised): 22 s (36 k-points) and 33 s (120 k-points) on 16 vCPUs.", "Our DFT code, PBEsol+U single point with band energies, 3 runs (22 atoms, 120 k-points, spin-polarised): from 36 s (bands at 30 k-points) to 1.9 min (bands at 127 k-points) on 16 vCPUs, summing to 3.7 min.", "Our DFT code, PBEsol+U DFPT permittivity and Born charges with their ground state, 2 runs (22 atoms, spin-polarised): 56 s (8 k-points) and 4.2 min (36 k-points, 4×4×4 k-mesh for the field's response in a reduced basis) on 16 vCPUs (AMD EPYC).", "Together these used 13 vCPU-hours."]}}